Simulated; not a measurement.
{"formula": "SrCdGeCl6", "space_group": "P4_2nm", "property": "electric field gradients and quadrupole couplings", "method": {"name": "r²SCAN+rVV10", "program": "dft", "known_error": "In our tests on 74 crystals, 83 quadrupole couplings of various elements lay typically 10% from the measured ones, and within 25% four times in five, though small ones can be far off."}, "notes": ["The gradients are for atoms at rest. Vzz is the tensor's principal value of largest size. A coupling is the size of eQVzz/h, for the isotope's tabulated quadrupole moment Q (Stone, IAEA, INDC(NDS)-0833, 2021). A site's number counts its element's sites in the structure's order.", "The remaining notes are on the crystal's structure and ground state.", "The gap of a halide in r²SCAN+rVV10 is typically 25 to 35% too narrow, by our tests."], "caution": "Some of these results are doubtful; see the notes after them.", "structure": {"cell": {"a": 6.378, "c": 12.302}, "sites": [["Sr", "2a", 0, 0, 0], ["Cd", "2a", 0, 0, 0.3321], ["Ge", "2a", 0, 0, 0.6667], ["Cl", "4c", 0.1837, 0.1837, 0.4992], ["Cl", "4c", 0.2044, 0.2044, 0.1797], ["Cl", "4c", 0.2079, 0.2079, 0.8238]], "relaxed_in": "r²SCAN+rVV10", "starting_structure": "a calculated one from the Alexandria database"}, "values": {"sites": {"Sr": {"Vzz_1e21_V_per_m2": 1.85, "asymmetry": 0.71, "isotope": "87Sr", "quadrupole_coupling_size_MHz": 13.6, "highest_NQR_line_MHz": 2.18}, "Cd": {"Vzz_1e21_V_per_m2": -1.33, "asymmetry": 0.85}, "Ge": {"Vzz_1e21_V_per_m2": -1.05, "asymmetry": 0.37, "isotope": "73Ge", "quadrupole_coupling_size_MHz": 4.96, "highest_NQR_line_MHz": 0.817}, "Cl1": {"Vzz_1e21_V_per_m2": -7.99, "asymmetry": 0.66, "Vzz_axis": "at right angles to c", "isotope": "35Cl", "quadrupole_coupling_size_MHz": 15.8, "highest_NQR_line_MHz": 8.45}, "Cl2": {"Vzz_1e21_V_per_m2": 10.6, "asymmetry": 0.7, "Vzz_axis": "at 22° to its shortest bond (to Cd)", "isotope": "35Cl", "quadrupole_coupling_size_MHz": 20.9, "highest_NQR_line_MHz": 11.3}, "Cl3": {"Vzz_1e21_V_per_m2": 10.1, "asymmetry": 0.77, "Vzz_axis": "at 20° to its shortest bond (to Cd)", "isotope": "35Cl", "quadrupole_coupling_size_MHz": 19.9, "highest_NQR_line_MHz": 10.9}}}, "ground_state": {"method": "r²SCAN+rVV10", "program": "dft", "energy_above_hull_meV_per_atom": 78, "magnetic_order": "none"}, "notes_on_the_results": {"notes": ["By Löwdin's projections, Cl1's p orbital along the axis of Vzz holds 1.93 electrons, and the two across it 1.79 each on average; Cl2's p orbital along the axis of Vzz holds 1.73 electrons, and the two across it 1.90 each on average; Cl3's p orbital along the axis of Vzz holds 1.75 electrons, and the two across it 1.89 each on average. These counts move charge from anions to cations, so they compare only between sites with like neighbours, and to about 0.03 electron. In our tests an imbalance of under 0.2 electron followed the gradient poorly.", "Where the asymmetry is near 1, Vzz's sign and axis say little."]}, "run_times": {"this_property": ["r²SCAN+rVV10 single point with electric field gradients (18 atoms, 72 k-points): 38 s on 4 vCPUs (Intel Xeon).", "r²SCAN+rVV10 single point (18 atoms, 72 k-points): 48 s on 4 vCPUs (Intel Xeon).", "Together these used 5.7 vCPU-minutes."]}}